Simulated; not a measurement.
{"film": "amorphous In–Ga oxide (In:Ga = 1:5)", "defect": "one H in an oxygen vacancy", "method": "Plane-wave PAW DFT in VASP 6.6.1, with the potentials In_d, Ga_d_GW, Zn, O and H, at 450 eV, in a periodic amorphous cell of about 72 metal atoms, made self-consistent at the one k-point (¼, ¼, ¼). Each run begins with a rough one in PBEsol, which in a charged cell gives a BRMIX warning, as it starts from neutral atoms. Every run is a single point at a structure that r²SCAN relaxed in our DFT code, in a cell that a learned potential had quenched. A defect's structure is a minimum from a search about one site. It needn't be the lowest there, nor its charge the stable one. The cell has one defect for about 100 O, and a uniform background cancels any charge. Its O are matched to the perfect film's by the least movement, which also names any vacant site, and a distance from the defect is from the nearest of that site and its H. r²SCAN and LAK are meta-GGAs, and HSE06 is a screened hybrid. A quadrupole coupling, as NMR sees it, is C_Q = eQV_zz/h, where V_zz is the largest principal value in size of the electric field gradient at the nucleus, with the atoms at rest and no spin. η is that tensor's asymmetry, from 0 to 1, and near 1 the sign of C_Q means little. Q is 2.85783 for ²H, −25.58 for ¹⁷O, 772 for ¹¹⁵In, 107 for ⁷¹Ga and 122 for ⁶⁷Zn, in mb (Pyykkö, Mol. Phys. 116, 1328, 2018), the last good to 8%. The cores are frozen, so their polarisation is left out. The atoms described are any H, any hydroxyl's O, the nearest metal to any H on metal and, where electrons are trapped, the nearby metal or pair of metals whose spheres gain most s electrons in r²SCAN. Beside an H, those must also match the metals that hold the electrons in our DFT code. If that leaves no O or no metal, the most changed one is added, which is that within 4 Å whose 1s level the defect moves most, up or down. In, Ga and Zn count as bonded to O within 2.65, 2.35 and 2.5 Å, and to H within 2.45, 2.2 and 2.25, and H to O within 1.3.", "film's_making": "The film is modelled by 8 cubic, periodic and stoichiometric cells of 180 atoms, with no surface and no hydrogen of their own. A learned potential cooled each from a melt, at 10 K/ps from 1,900 to 700 K, at no pressure. r²SCAN relaxed the cells to zero pressure, though a cube keeps a shear stress of about 1 GPa, and aged them: it put a vacancy (neutral, and +2) or a proton at each O, or a hydride beside each metal atom, relaxed, undid that and relaxed again, and kept any form that was over 0.04 eV lower with no O–O or metal–metal bond. A wider search can still find lower ones. A sputtered or ALD film isn't made so, and its structure may differ.", "known_errors": "Against PySCF's r²SCAN with all electrons in 11 small molecules, the gradients at In, Ga and Zn were on average 10 to 12% too small with the usual potentials, and 2 to 4% with semicore ones, which free the next s and p shells. With either they were about 4% too small at O, and 3% too large at H. In four cells of amorphous InGaZnO₄, semicore potentials raised In's by 10%, Ga's by 9% and Zn's by 4%. No value here is corrected for that. In five defects' cells with the usual potentials, a cutoff of 600 eV or four k-points moved an element's in r²SCAN by under 1% on average. No larger cell was tried, and no second code has repeated a film.", "lab_check": "Against seven measured couplings of Zn, Ga and O in crystalline oxides and hydroxides, r²SCAN's median miss was 20%, which misses our bar of 15%, LAK's 20% and HSE06's 18%. r²SCAN's were 20 to 26% too small at three Ga, 43% at the one Zn, and up to 17% too large at three O. With semicore potentials, which we tried afterwards, its median miss was 18%. We found none at In or H, or in a film.", "series": "Quadrupole couplings: single H atoms in oxygen vacancies in amorphous In–Ga oxide (In:Ga = 1:5)", "cell": {"name": "cell 2, site 98", "atoms_with_no_defect": "In12 Ga60 O108", "side_Å": 12.98, "film's_density_g/cm³": 5.5}, "charge": "−1", "hydrogen_is": "H on metal", "metals_about_the_vacant_site_in_the_perfect_film": "Ga3", "atoms_within_4_Å_of_the_defect_or_described_below,_by_their_numbers_in_this_cell,_xyz_in_Å": "the vacant site: 0.64 0.68 0.22; H 179: 0.00 0.00 0.00; Ga 66: -0.03 -0.28 -1.52; O 77: 2.55 1.04 0.72; Ga 38: -0.92 0.03 1.82; O 133: 0.04 1.67 1.93; Ga 62: 1.55 2.59 0.88; O 178: -2.09 1.11 0.71; O 79: 0.87 -2.19 -0.93; O 82: -0.39 -1.77 1.91; O 161: -0.70 1.37 -2.19; O 95: 0.04 3.67 0.20; Ga 41: -1.40 2.80 1.15; O 72: 1.42 -0.47 -2.73; O 119: 2.13 2.01 -2.20; O 156: -1.03 -1.53 -2.58; O 120: -2.89 -1.41 -0.27; In 2: -0.41 -3.32 0.44; Ga 17: -3.54 0.40 -0.19; Ga 67: 2.71 -2.20 -0.79; Ga 36: 3.95 0.64 1.78; Ga 21: 3.18 0.45 -2.48; Ga 44: 0.62 2.19 -3.19; O 104: 2.98 3.65 -0.09; O 81: 1.02 0.08 3.96; Ga 39: -2.54 -2.30 -1.83; Ga 52: 0.61 -2.46 -2.96; O 118: -1.88 0.22 3.43; In 8: 0.99 2.18 3.86; Ga 34: 1.72 4.48 2.58", "about_this_form": ["A wider search in r²SCAN has since found a lower form at this site and charge.", "Its H is bonded as at charge +1, and metals nearby trap the two further electrons. Except in Ga-rich films with no In, such forms nearly always lie over their site's form at +1 in HSE06, even with the Fermi level at the conduction edge.", "The film doesn't go back once this defect is undone, so its changes include a lasting rearrangement."], "nuclei": [{"nucleus": "²H of atom 179", "is": "an H on metal", "neighbours_(and_how_many_O_each_metal_has)": "Ga at 1.55 Å (4 O), Ga at 2.04 Å (4 O); nearest O at 2.47 and 2.53 Å", "C_Q_MHz": {"r²SCAN": 0.096, "LAK": 0.1, "HSE06": 0.097}, "η": {"r²SCAN": 0.04, "LAK": 0.04, "HSE06": 0.05}}, {"nucleus": "¹⁷O of atom 178", "is": "the most changed O within 4 Å", "neighbours_(and_how_many_O_each_metal_has)": "Ga at 1.84 Å (5 O), Ga at 1.88 Å (5 O), Ga at 1.95 Å (4 O)", "from_the_defect_Å": 2.47, "in_the_perfect_film": "Ga at 1.85 Å (4 O), Ga at 1.91 Å (5 O), Ga at 1.97 Å (4 O)", "moved_from_there_Å": 0.28, "in_the_perfect_film_in_r²SCAN": {"C_Q_MHz": 7.4, "η": 0.16}, "C_Q_MHz": {"r²SCAN": 6.03, "LAK": 5.68, "HSE06": 6.23}, "η": {"r²SCAN": 0.14, "LAK": 0.12, "HSE06": 0.16}}, {"nucleus": "⁷¹Ga of atom 66", "is": "the nearest metal to an H on metal", "neighbours": "O at 1.89, 1.90, 1.93 and 2.20 Å; H at 1.55 Å; nearest metal Ga at 2.69 Å", "from_the_defect_Å": 1.55, "in_the_perfect_film": "O at 1.88, 1.90, 1.92, 1.96 and 2.02 Å; nearest metal Ga at 2.77 Å", "moved_from_there_Å": 0.25, "in_the_perfect_film_in_r²SCAN": {"C_Q_MHz": 22.3, "η": 0.31}, "C_Q_MHz": {"r²SCAN": -30.7, "LAK": -30.6, "HSE06": -31.4}, "η": {"r²SCAN": 0.52, "LAK": 0.52, "HSE06": 0.51}}, {"nucleus": "⁷¹Ga of atom 34", "is": "a metal with a share of the trapped electrons", "neighbours": "O at 1.84, 1.90 and 1.94 Å; nearest metal Ga at 2.55 Å", "from_the_defect_Å": 4.61, "in_the_perfect_film": "O at 1.81, 1.85, 1.86 and 1.88 Å; nearest metal In at 2.90 Å", "moved_from_there_Å": 0.29, "s_electrons_gained_in_r²SCAN": 0.12, "in_the_perfect_film_in_r²SCAN": {"C_Q_MHz": -18.2, "η": 0.07}, "C_Q_MHz": {"r²SCAN": -17.0, "LAK": -18.4, "HSE06": -17.9}, "η": {"r²SCAN": 0.99, "LAK": 0.95, "HSE06": 0.99}}, {"nucleus": "⁷¹Ga of atom 62", "is": "a metal with a share of the trapped electrons", "neighbours": "O at 1.85, 1.98, 2.03 and 2.05 Å; nearest metal Ga at 2.55 Å", "from_the_defect_Å": 2.21, "in_the_perfect_film": "O at 1.91, 1.91, 1.95, 1.96 and 2.02 Å; nearest metal Ga at 2.78 Å", "moved_from_there_Å": 0.57, "s_electrons_gained_in_r²SCAN": 0.08, "in_the_perfect_film_in_r²SCAN": {"C_Q_MHz": 14.9, "η": 0.35}, "C_Q_MHz": {"r²SCAN": -24.0, "LAK": -23.5, "HSE06": -24.8}, "η": {"r²SCAN": 0.49, "LAK": 0.41, "HSE06": 0.45}}], "other_atoms_within_4_Å": {"columns": "the atom (and its neighbours), its distance from the defect in Å, C_Q in MHz in the perfect film in r²SCAN, the same here in r²SCAN, LAK and HSE06, and η here in r²SCAN", "rows": ["O 77 (Ga2, was Ga3) 2.00 -3.83 -6.08 -5.80 -6.29 0.78", "Ga 38 (4 O and 1 H, was 4 O) 2.04 18.4 19.1 19.1 19.6 0.86", "O 133 (InGa3, was InGa2) 2.07 4.98 1.88 -1.73 1.98 0.98", "O 79 (InGa3, was InGa2) 2.53 5.74 4.08 3.99 4.16 0.73", "O 82 (InGa2) 2.64 5.45 6.72 6.26 6.98 0.49", "O 161 (Ga3) 2.67 5.65 4.89 4.50 5.10 0.46", "O 95 (Ga3) 3.06 6.21 5.17 4.88 5.34 0.45", "Ga 41 (5 O, was 4 O) 3.09 11.8 9.4 9.5 9.8 0.74", "O 72 (Ga4, was Ga3) 3.11 3.68 2.80 2.69 2.88 0.82", "O 119 (Ga3) 3.14 3.70 4.58 4.27 4.76 0.76", "O 156 (Ga3) 3.18 5.28 4.88 4.61 5.02 0.34", "O 120 (InGa2) 3.23 3.01 3.50 3.19 3.74 0.56", "In 2 (5 O) 3.37 237 207 205 215 0.92", "Ga 17 (5 O) 3.56 15.7 20.0 20.2 20.6 0.82", "Ga 67 (4 O) 3.58 20.9 -21.9 -21.9 -22.9 0.60", "Ga 36 (4 O) 3.65 -13.0 -16.8 -16.8 -17.6 0.79", "Ga 21 (5 O) 3.72 -17.6 -18.4 -18.5 -19.1 0.18", "Ga 44 (4 O) 3.74 9.1 -11.6 -11.8 -12.3 0.43", "O 104 (Ga3) 3.80 4.26 5.41 5.09 5.57 0.65", "O 81 (InGa2) 3.80 4.31 3.71 3.48 3.84 0.65", "Ga 39 (4 O) 3.88 13.7 11.9 11.8 12.1 0.20", "Ga 52 (5 O, was 4 O) 3.89 27.8 23.9 24.2 24.6 0.39", "O 118 (InGa2, was In2Ga) 3.92 4.75 5.40 5.02 5.65 0.08", "In 8 (5 O) 3.95 145 -195 -192 -207 0.47"]}, "run_times": ["r²SCAN ground state, with core levels and field gradients, in VASP, 2 runs (180 atoms): 622 to 1,303 s each on 16 vCPUs (AMD EPYC, Intel Xeon).", "LAK ground state, with core levels and field gradients, in VASP (180 atoms): 796 s on 16 vCPUs (AMD EPYC).", "HSE06 ground state, with core levels and field gradients, in VASP (180 atoms): 4,509 s on 16 vCPUs (AMD EPYC)."]}